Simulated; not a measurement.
{"series": "Pd adatoms on faces of Pd", "what_changes": "the face", "about": "These values are gathered from the members' own records, and the series may have further members that aren't given here. A pair of members is compared in the methods that have both. The methods disagree on it if two put it in opposite orders, each by more than any stated margin, and it's otherwise too close to tell if one is within that margin. Signs are counted likewise. A percentage is null where the mean size is within the margin. Agreement between methods doesn't show that they're right.", "quantities": [{"quantity": "barrier for hopping, in the easiest direction, in eV", "methods_and_checks": ["Plane-wave PAW in the DFT code. Sites and paths were searched on a learned potential that was corrected to each member's first method, and were converged in every semilocal one, while any hybrid's values are single points. A barrier for hopping is the highest saddle on the lowest route that was found from the adatom's lowest site to a copy of it, less that site's energy. On flat faces, mostly of metals, r²SCAN+rVV10's barriers have a median error of 26% against 87 measurements, which misses our mark of 20%."], "members": [{"member": "Pd(100)", "note": "Its own record lists a doubt.", "PBEsol": 0.832, "r²SCAN+rVV10": 0.818, "RPBE": 0.659}, {"member": "Pd(111)", "note": "Its own record lists a doubt.", "PBEsol": 0.139, "r²SCAN+rVV10": 0.127, "RPBE": 0.105}], "agreement": {"margin": 0.02, "all methods": {"on_each_member's_sign": {"agree": 2, "disagree": 0}, "on_each_pair's_order": {"agree": 1, "disagree": 0}}, "r²SCAN+rVV10 against PBEsol": {"on_each_member's_sign": {"agree": 2, "disagree": 0}, "on_each_pair's_order": {"agree": 1, "disagree": 0}, "mean_difference": -0.013, "mean_absolute_difference_as_percent_of_the_mean_size": 2.7, "mean_absolute_difference_in_changes_between_members_as_percent_of_their_mean_size": 0.3}, "RPBE against PBEsol": {"on_each_member's_sign": {"agree": 2, "disagree": 0}, "on_each_pair's_order": {"agree": 1, "disagree": 0}, "mean_difference": -0.103, "mean_absolute_difference_as_percent_of_the_mean_size": 21.3, "mean_absolute_difference_in_changes_between_members_as_percent_of_their_mean_size": 20.1}}}, {"quantity": "adsorption energy, in eV", "methods_and_checks": ["Plane-wave PAW in the DFT code. Sites and paths were searched on a learned potential that was corrected to each member's first method, and were converged in every semilocal one, while any hybrid's values are single points. An adsorption energy is from the clean slab and the free atom, and is negative where the atom binds. Against 26 measured adsorption energies of metal atoms, nearly all on metals, r²SCAN+rVV10's median error is 26% (0.53 eV; always guessing the measured median gives 15%), and it binds too strongly in 21. That misses our mark of 10%."], "members": [{"member": "Pd(100)", "note": "Its own record lists a doubt.", "PBEsol": -3.772, "r²SCAN+rVV10": -3.782, "RPBE": -2.627}, {"member": "Pd(111)", "note": "Its own record lists a doubt.", "PBEsol": -3.278, "r²SCAN+rVV10": -3.33, "RPBE": -2.254}], "agreement": {"margin": 0.02, "all methods": {"on_each_member's_sign": {"agree": 2, "disagree": 0}, "on_each_pair's_order": {"agree": 1, "disagree": 0}}, "r²SCAN+rVV10 against PBEsol": {"on_each_member's_sign": {"agree": 2, "disagree": 0}, "on_each_pair's_order": {"agree": 1, "disagree": 0}, "mean_difference": -0.031, "mean_absolute_difference_as_percent_of_the_mean_size": 0.9, "mean_absolute_difference_in_changes_between_members_as_percent_of_their_mean_size": 8.5}, "RPBE against PBEsol": {"on_each_member's_sign": {"agree": 2, "disagree": 0}, "on_each_pair's_order": {"agree": 1, "disagree": 0}, "mean_difference": 1.08, "mean_absolute_difference_as_percent_of_the_mean_size": 30.8, "mean_absolute_difference_in_changes_between_members_as_percent_of_their_mean_size": 24.5}}}]}